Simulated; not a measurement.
{"formula": "RbAgPS3", "space_group": "C2/m", "property": "effective masses", "method": {"name": "r²SCAN+rVV10 without spin–orbit coupling or phonons, as the bare bands' conductivity masses, averaged over each edge's carriers at 300 K", "program": "The DFT code and BoltzTraP2 26.3.1", "known_error": "In our tests against HSE06 with spin–orbit coupling, r²SCAN's mean masses were 8% off for the electrons of 12 semiconductors and 13% off for the holes of nine, which were mostly too light."}, "notes": ["A carrier's mass is the harmonic mean over directions.", "The distance to the next band is the least at one k-point, among the states within 0.1 eV of the edge.", "Coordinates of k are in the reciprocal axes of the conventional cell.", "The remaining notes are on the crystal's structure and ground state.", "r²SCAN+rVV10 puts Cu's and Ag's filled d levels too high, so such a compound's gap is typically 0.6 to 1.1 eV too narrow, and can close."], "values": {"electron_mass_mₑ": 0.41, "electron_masses_by_direction_mₑ": {"along b": 0.25, "along c": 0.34, "normal to the bc plane": 2.6}, "electron_density_of_states_mass_mₑ": 0.89, "effective_density_of_conduction_states_at_300_K_per_cm3": 2.1e+19, "conduction_bottom_at": "near k = (0.33, 0, −0.53)", "distance_to_the_next_conduction_band_eV": 0.89, "hole_mass_mₑ": 1.3, "hole_masses_by_direction_mₑ": {"along b": 0.64, "at 12° from the normal to the ab plane": 2.2, "at 12° from a": 3.0}, "hole_density_of_states_mass_mₑ": 2.2, "effective_density_of_valence_states_at_300_K_per_cm3": 8.2e+19, "valence_top_at": "zone-boundary point k = (1, 0, −0.5)", "distance_to_the_next_valence_band_eV": 0.08}, "structure": {"cell": {"a": 11.937, "b": 6.913, "c": 7.965, "beta": 114.81}, "sites": [["Rb", "4i", 0.1978, 0, 0.7246], ["Ag", "4g", 0, 0.2347, 0], ["P", "4i", 0.4772, 0, 0.3464], ["S", "4i", 0.2953, 0, 0.1974], ["S", "8j", 0.0662, 0.2535, 0.3238]], "relaxed_in": "r²SCAN+rVV10", "starting_structure": "a calculated one from the Open Quantum Materials Database"}, "ground_state": {"method": "r²SCAN+rVV10", "program": "dft", "energy_above_hull_meV_per_atom": 0, "magnetic_order": "none"}, "run_times": {"this_property": ["r²SCAN+rVV10 single point with band energies, 6 runs (12 atoms, 30 k-points): from 8 s (bands at 55 k-points) to 15 s (bands at 246 k-points) on 16 vCPUs (AMD EPYC), summing to 72 s.", "r²SCAN+rVV10 single point with band energies (12 atoms, 30 k-points, bands at 1 k-point): 12 s on 4 vCPUs (Intel Xeon).", "BoltzTraP2, band interpolation and Boltzmann transport (12 atoms, 4 bands, 717 irreducible k-points): 30 s on 4 vCPUs (AMD EPYC).", "Together these used 22 vCPU-minutes."]}}